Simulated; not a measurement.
{"formula": "Sr(NO3)2", "space_group": "Fdd2", "property": "elastic stiffness", "method": {"name": "r²SCAN, from the stresses under small strains with the atoms relaxed, at 0 K", "program": "dft", "known_error": "In our tests of r²SCAN on semiconductors and insulators without moments, the bulk modulus was typically 6% from the measured one (167 crystals), and the shear modulus 4%, mostly too high (57)."}, "notes": ["The remaining notes are on the crystal's structure and ground state.", "The gap in r²SCAN is typically 20 to 30% too narrow, by our tests."], "caution": "Some of these results are doubtful; see the notes after them.", "structure": {"cell": {"a": 11.276, "b": 12.289, "c": 6.965}, "sites": [["Sr", "8a", 0, 0, 0], ["N", "16b", 0.0265, 0.215, 0.6307], ["O", "16b", 0.0186, 0.3642, 0.2162], ["O", "16b", 0.0352, 0.1994, 0.1182], ["O", "16b", 0.1235, 0.4601, 0.8096]], "relaxed_in": "r²SCAN", "starting_structure": "a calculated one from the Alexandria database"}, "values": {"bulk_modulus_GPa": null, "shear_modulus_GPa": null, "young_modulus_GPa": null, "poisson_ratio": null, "elastically_stable": null, "elastic_constants_GPa": null, "density_g_per_cm3": 2.91}, "measured": ["Measured on Sr(NO3)2 (cubic, Pa-3): density 2.986 g/cm³ (directly measured density).", "Measured on Sr(NO3)2 (cubic, Pa-3): density 2.989 g/cm³ (single crystal, 293 K).", "Measured on Sr(NO3)2 (Pa-3): density 2.986 g/cm³ (single crystal, 293 K)."], "ground_state": {"method": "r²SCAN", "program": "dft", "energy_above_hull_meV_per_atom": 29, "magnetic_order": "none"}, "notes_on_the_results": {"notes": ["A strain of about 1% moves atoms by up to 0.23 Å, too far for the stresses to be taken as linear in it, so there are no reliable elastic constants. The crystal is very soft along that motion, or unstable. Atoms of the site O1, counting that element's sites in the structure's order, move furthest, one of them roughly along [1−10], under the strain ε₂ = −1%, ε₅ = +1.5% (x along a and y in the plane of a and b).", "A linear fit to the stresses all the same gives, in GPa, C₁₁ = 57.1, C₁₂ = 43.1, C₁₃ = 31.3, C₂₂ = 39.3, C₂₃ = 31.0, C₃₃ = 36.8, C₄₄ = 7.3, C₅₅ = 1.8, C₆₆ = 13.9 (atoms relaxed under strains of about 1%, x along a and y in the plane of a and b). Hill's mean of those gives a bulk modulus of 36.2 GPa and a shear modulus of 4.7 GPa. These numbers may be far off, and don't count as results.", "The remaining notes are on the crystal's structure and ground state.", "The crystal lies 29 meV per atom above another structure of this formula, a measured one (COD 9011344) in space group Pa-3."]}, "run_times": {"this_property": ["r²SCAN relaxation in a fixed cell for the elastic constants, 6 runs (18 atoms, 105 k-points): from 17 s (6 steps) to 70 s (9 steps) on 16 vCPUs, summing to 2.7 min."]}}